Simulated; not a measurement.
{"title": "HF splitting its H–F bond over ZrF₂ and O, with a second HF as the proton's relay, on fluorinated monoclinic ZrO₂(001), with 7.5 bridging F per nm²", "sort": "a cation's further halogenation", "process": "chemical etching, by neutral molecules or atoms in a vacuum, with no ions, light or solvent", "equation": "*ZrF₂ + *O + HF(g) + HF(g) → *ZrF₂–F + *O–H + HF(g)", "notation": "A star marks an atom that is bound to the rest of the solid, a dot a dangling bond, and (g) one molecule or atom in the gas. A cation is written with every halogen that touches it, shared ones included, and without its other anions, so that isn't its valence.", "surface": "fluorinated monoclinic ZrO₂(001), with 7.5 bridging F per nm².", "molecules": ["HF, hydrogen fluoride"], "series": [{"series": "A molecule parts over two of the surface's atoms (the etchant: HF; the surface: fluorinated monoclinic ZrO₂(001), with 7.5 bridging F per nm²; the site: 1; the cation's halogens: F₂; the atoms to which its halves are drawn: Zr and O)", "what_changes": "the proton's relay", "here": "HF"}, {"series": "A molecule parts over two of the surface's atoms (the etchant: HF; the proton's relay: HF; the cation's halogens: F₂; the atoms to which its halves are drawn: a cation and O)", "what_changes": "the surface and its site", "here": "fluorinated monoclinic ZrO₂(001), with 7.5 bridging F per nm²; site 1, Zr and O"}], "method": {"slab": "The slab was cut from the bulk crystal, with 4 trilayers, of which the lowest is held. Water was split on it, at places that were sought with the learned potential PET-MAD and ranked in r²SCAN+rVV10, and each OH was then replaced by F. Its back has the same ending, which is held too. For this record DFT relaxed all but the 28 held atoms of the slab's 104 (Zr₃₂O₅₆F₁₆), in a periodic cell of 10.26 by 10.46 Å at 90° (1.07 nm²) that is 27.5 Å high. The cell's sides and the held atoms' places were set beforehand, with our DFT code, another plane-wave PAW code.", "dft": "Plane-wave PAW DFT in VASP 6.6.1, with a cutoff of 500 eV, the Γ point alone, Gaussian smearing of 0.01 eV and a dipole correction. Each gas is one molecule in a box, at the same cutoff. The PAW datasets are VASP's F_GW_new, H_GW, O_GW_new and Zr_sv_GW, whose projectors are applied in real space on slabs. Structures were converged on r²SCAN+rVV10's own forces, to 0.03 eV/Å unless a doubt says otherwise, by our optimiser, in which a learned potential only chooses the next point. Each energy is then a single point from a fresh start, with its total moment held at a whole number. Where a closed shell on a slab had orbitals that polarise easily, or a narrow gap, a start with opposed moments was tried too, and a triplet if that won, if the gap was narrow or, in r²SCAN+rVV10, if one atom had filled and empty levels close together. A molecule with a small gap was tried at other total moments. Other methods began from r²SCAN+rVV10's moments, and on a slab kept an open shell's total. The lowest state is given, and that search can miss a lower one. The values in HSE06-D3(BJ), rev-vdW-DF2 and RPBE are such single points on r²SCAN+rVV10's structures, and not those methods' own minima or saddles. RPBE has no dispersion term, so can put a state that dispersion binds, as it does a large adsorbed molecule, far too high. Short launches in RPBE start each run, seed its spins, and print the charges of r²SCAN+rVV10's orbitals, which they then hold still. Their energies and forces, of which VASP can warn, aren't used. HSE06's exact exchange is on VASP's coarser grid (PRECFOCK = Fast), which by an estimate puts about 1% of such cases off by 0.02 to 0.05 eV, or over 10% of a small value.", "search": "Paths were searched with the potential PET-MAD (PET-MAD-S 1.6, learned from r²SCAN without spin), with D3(BJ) added. From 5 choices of reacting atoms it relaxed 171 poses with the bonds half made, tried to climb from 24 of them to saddles, and drove the bonds from 16 other starts, and found 13 paths, repeats included. The choices were of these sorts: over two bonded atoms; over two atoms that aren't bonded. One of the lowest paths was then tried in DFT. A lower path, or another reaction altogether, may exist. Any barrier between the gas and the path's start wasn't searched for in DFT. Beside those counts, a second search from 36 new starts, with another learned potential, offered DFT one further path. The lowest product was also sought by a second search, from new starts.", "zero_point_terms": "They are harmonic, from the vibrations of 12 atoms at and around the reacting bonds, with all the others held. DFT's are from central differences of 0.03 Å, which soften the turning of an X–H, so that a free H₂'s or HF's reads up to about 200i cm⁻¹. "}, "known_errors": ["This sort of step hasn't been checked against measurements. Where 17 saddles from the same search were set against experiments, mostly for small molecules on silicon and metals, r²SCAN+rVV10's energy from the gas was off by 0.38 eV on average (70% of their mean size), and too low in 16. These checks, and any counts of repeated searches, are from calculations in our DFT code, another code. The quickest 26 of 28 steps that were searched afresh in both codes had the same sort of outcome, though in one a search found only a part of the path. Their r²SCAN+rVV10 barriers and other energies differed by a mean 0.018 eV (under 2%), and by at most 0.05 eV but for two reaction energies (0.13 and 0.28 eV), whose searches probably found different products. The other 2 weren't compared.", "In a random 44 steps with a whole barrier, a harder search from another seed moved that by a mean 0.04 eV (3%), and lowered no highest saddle by over 0.05 eV, but in two it found only a barrier 0.3 or 0.5 eV (5 or 48%) higher. Of eight with a partial or stray path, it lowered one by 1.05 eV (75% of those barriers' mean). Of 11 with no barrier, it gave a saddle in one. ", "Energies are electronic ones, extrapolated to no smearing, with no zero-point, thermal or entropy terms and no spin–orbit coupling. They hold for this slab and coverage, and the slab's size wasn't varied for this case."], "reacting_bonds": {"mechanism_searched": "The molecule's F goes to Zr. Its H goes to O. The proton goes by way of a second HF, which takes it and gives up one of its own.", "site_and_mechanism": "over two bonded atoms", "bonds_to_form": ["Zr89–F105", "F107–H106", "O97–H108"], "bonds_to_break": ["F105–H106", "F107–H108"], "bonds_free_to_break_or_stay": ["Zr89–O97"]}, "outcome": "No barrier was found along this path. DFT followed it downhill to the reacted state. It starts 0.51 eV below the reactants apart, with the gas's nearest atom 2.3 Å from one of the surface's. The gas can also stay whole, as the adsorbed complex, and the barrier from that is unknown. The step's largest rise is from the path's end to the products apart.", "values": [{"quantity": "barrier from the path's start to its end", "definition": "No saddle was found, in r²SCAN+rVV10. The other methods didn't test that.", "eV": {"r²SCAN+rVV10": 0.0}}, {"quantity": "largest rise", "definition": "Each method's own largest rise from one state to a later one, between the reactants and the products, among the states that it calculated. In r²SCAN+rVV10 it's from the path's end to the products apart.", "eV": {"r²SCAN+rVV10": 0.62, "HSE06-D3(BJ)": 0.57, "rev-vdW-DF2": 0.56, "RPBE": 0.31}, "agreement": "The slab's 3 methods with dispersion span 0.06 eV, or 10% of r²SCAN+rVV10's value.", "zero_point_term_to_add_eV": {"r²SCAN+rVV10": -0.09}}, {"quantity": "adsorption energy", "definition": "The energy of the adsorbed complex less that of the reactants apart. It's negative where the gas binds, before it reacts. Only places near the reacting sites were searched.", "eV": {"r²SCAN+rVV10": -1.58, "HSE06-D3(BJ)": -1.39, "rev-vdW-DF2": -1.37, "RPBE": -0.71}, "agreement": "The slab's 3 methods with dispersion agree on the sign, and span 0.21 eV, or 13% of r²SCAN+rVV10's value. RPBE, without dispersion, has the same sign as r²SCAN+rVV10.", "zero_point_term_to_add_eV": {"r²SCAN+rVV10": 0.16}}, {"quantity": "reaction energy", "definition": "The energy of the products apart less that of the reactants apart. It's negative where the step releases energy. The surface after was relaxed from this path's end, and may not be in its lowest form.", "eV": {"r²SCAN+rVV10": -1.53, "HSE06-D3(BJ)": -1.41, "rev-vdW-DF2": -1.33, "RPBE": -0.87}, "agreement": "The slab's 3 methods with dispersion agree on the sign, and span 0.20 eV, or 13% of r²SCAN+rVV10's value. RPBE, without dispersion, has the same sign as r²SCAN+rVV10.", "zero_point_term_to_add_eV": {"r²SCAN+rVV10": 0.1}}, {"quantity": "reaction energy before anything leaves", "definition": "The energy of the path's end less that of the reactants apart.", "eV": {"r²SCAN+rVV10": -2.15, "HSE06-D3(BJ)": -1.99, "rev-vdW-DF2": -1.89, "RPBE": -1.18}, "agreement": "The slab's 3 methods with dispersion agree on the sign, and span 0.26 eV, or 12% of r²SCAN+rVV10's value. RPBE, without dispersion, has the same sign as r²SCAN+rVV10.", "zero_point_term_to_add_eV": {"r²SCAN+rVV10": 0.19}}, {"quantity": "desorption energy of what leaves", "definition": "The energy of the products apart less that of the path's end. It includes the surface's relaxation afterwards, and no barrier to it was searched for.", "eV": {"r²SCAN+rVV10": 0.62, "HSE06-D3(BJ)": 0.57, "rev-vdW-DF2": 0.56, "RPBE": 0.31}, "agreement": "The slab's 3 methods with dispersion agree on the sign, and span 0.06 eV, or 10% of r²SCAN+rVV10's value. RPBE, without dispersion, has the same sign as r²SCAN+rVV10.", "zero_point_term_to_add_eV": {"r²SCAN+rVV10": -0.09}}], "notes": ["A separate search over sites and conformers found no product of this equation alone that lies more than 0.05 eV below this path's."], "states": {"about": "All of these are r²SCAN+rVV10's, unless a key names another method. An atom's number is its place in the cell, and a bonded neighbour is any atom within about 1.3 times the sum of the covalent radii, which at a saddle can be a mere contact. Energies count from the surface before the step, with any arriving gas far away. Stiff vibrations are the harmonic ones above 1300 cm⁻¹, of the atoms around the reacting bonds alone. A slab's gap and edges are those of the whole thin slab at its k-points, surface states and underside included, so they aren't the material's own. Where a molecule has no bound empty level, its LUMO is a state of its box. The dipole is the whole cell's, and is positive where its positive end is on top. Bader's charges are from VASP's smooth valence density, in basins that critic2 found, and in tests lay up to 0.23 e from those of our DFT code (about 6% of Si's, and 10% of H's). ", "in_order": [{"state": "the surface before the step", "is": "a minimum", "lengths_Å": {"Zr89–O97": 1.93}, "bonded_neighbours_Å": {"Zr89": "O97 1.93, O81 2.05, O77 2.11, O73 2.18, F102 2.11, F94 2.14", "O97": "Zr89 1.93, Zr87 1.97"}, "bader_charges_e": {"Zr89": 2.67, "O97": -1.17}, "gap_eV": {"r²SCAN+rVV10": 4.43, "HSE06-D3(BJ)": 5.55}, "band_edges_from_the_vacuum_eV": {"r²SCAN+rVV10": {"highest_filled": -8.13, "lowest_empty": -3.71}, "HSE06-D3(BJ)": {"highest_filled": -8.92, "lowest_empty": -3.36}}, "dipole_e_Å": 0.01, "angles_deg": {"Zr89–O97–Zr87": 114}}, {"state": "the first arriving gas", "is": "a molecule of HF", "lengths_Å": {"F105–H106": 0.92}, "stiff_vibrations_per_cm": [4055], "bonded_neighbours_Å": {"F105": "H106 0.92", "H106": "F105 0.92"}, "bader_charges_e": {"F105": -0.77, "H106": 0.77}, "homo_lumo_gap_eV": {"r²SCAN+rVV10": 9.72, "HSE06-D3(BJ)": 10.73}}, {"state": "the second arriving gas", "is": "a molecule of HF", "lengths_Å": {"F107–H108": 0.92}, "stiff_vibrations_per_cm": [4055], "bonded_neighbours_Å": {"F107": "H108 0.92", "H108": "F107 0.92"}, "bader_charges_e": {"F107": -0.77, "H108": 0.77}, "homo_lumo_gap_eV": {"r²SCAN+rVV10": 9.72, "HSE06-D3(BJ)": 10.73}}, {"state": "the adsorbed complex", "is": "a minimum off the path, the lowest that was found with the gas whole, which may lie at another site", "energy_eV": -1.58, "lengths_Å": {"F107–H106": 1.4, "F105–H106": 0.99, "F107–H108": 0.97, "F105–Zr89": 2.26, "H108–F103": 1.47}, "stiff_vibrations_per_cm": [2702, 3112], "bonded_neighbours_Å": {"Zr89": "O97 1.96, O81 2.06, O77 2.16, O73 2.25, F102 2.11, F94 2.16, F105 2.26", "F103": "Zr90 2.19, Zr87 2.26", "F105": "H106 0.99, Zr89 2.26", "H106": "F105 0.99", "F107": "H108 0.97", "H108": "F107 0.97"}, "bader_charges_e": {"Zr89": 2.72, "F103": -0.79, "F105": -0.79, "H106": 0.78, "F107": -0.78, "H108": 0.78, "sum over the atoms from the gas": 0.0}, "gap_eV": {"r²SCAN+rVV10": 4.43, "HSE06-D3(BJ)": 5.55}, "dipole_e_Å": 0.0}, {"state": "the path's start", "is": "no minimum, but the point from which DFT's free relaxation began, as the potential's search placed it", "energy_eV": -0.51, "lengths_Å": {"Zr89–F105": 4.65, "F107–H106": 1.78, "O97–H108": 2.3, "F105–H106": 0.93, "F107–H108": 0.93, "Zr89–O97": 1.95}}, {"state": "the path's end", "is": "a minimum", "energy_eV": -2.15, "lengths_Å": {"Zr89–F105": 2.0, "F107–H106": 0.96, "O97–H108": 0.99, "F105–H106": 1.53, "F107–H108": 1.65, "Zr89–O97": 2.11}, "stiff_vibrations_per_cm": [3199, 3390], "bonded_neighbours_Å": {"Zr89": "F105 2.00, F94 2.11, F102 2.12, O81 2.05, O97 2.11, O77 2.20, O73 2.31", "O97": "H108 0.99, Zr87 2.08, Zr89 2.11", "F105": "Zr89 2.00", "H106": "F107 0.96", "F107": "H106 0.96", "H108": "O97 0.99"}, "bader_charges_e": {"Zr89": 2.77, "O97": -1.33, "F105": -0.73, "H106": 0.77, "F107": -0.78, "H108": 0.71}, "gap_eV": {"r²SCAN+rVV10": 4.41, "HSE06-D3(BJ)": 5.54}, "dipole_e_Å": -0.22}, {"state": "the surface after the step", "is": "a minimum", "lengths_Å": {"Zr89–F105": 1.93, "O97–H108": 0.97, "Zr89–O97": 2.14}, "stiff_vibrations_per_cm": [3754], "bonded_neighbours_Å": {"Zr89": "F105 1.93, F94 2.11, F102 2.12, O81 2.06, O97 2.14, O77 2.24, O73 2.33", "O97": "H108 0.97, Zr87 2.10, Zr89 2.14", "F105": "Zr89 1.93", "H108": "O97 0.97"}, "bader_charges_e": {"Zr89": 2.77, "O97": -1.31, "F105": -0.7, "H108": 0.68}, "gap_eV": {"r²SCAN+rVV10": 4.41, "HSE06-D3(BJ)": 5.54}, "band_edges_from_the_vacuum_eV": {"r²SCAN+rVV10": {"highest_filled": -8.2, "lowest_empty": -3.79}, "HSE06-D3(BJ)": {"highest_filled": -9.0, "lowest_empty": -3.46}}, "dipole_e_Å": -0.03}, {"state": "the leaving gas", "is": "a molecule of HF", "lengths_Å": {"F107–H106": 0.92}, "stiff_vibrations_per_cm": [4050], "bonded_neighbours_Å": {"H106": "F107 0.92", "F107": "H106 0.92"}, "bader_charges_e": {"H106": 0.79, "F107": -0.79}, "homo_lumo_gap_eV": {"r²SCAN+rVV10": 9.71, "HSE06-D3(BJ)": 10.73}}]}, "structures": {"about": "Positions in Å of the reacting groups and the atoms that hold them, with the vacuum along +z. The minima and saddles are r²SCAN+rVV10's. The slab is periodic in its plane, so two bonded atoms may be printed a cell apart.", "the path's start": "O73 2.76 1.30 13.74; O77 3.21 -1.26 14.00; O81 5.14 1.66 14.73; Zr87 1.72 2.79 15.11; Zr89 3.79 0.26 15.36; F94 5.44 -0.98 15.84; O97 2.59 1.47 16.33; F102 2.77 -1.19 16.49; F105 5.48 0.07 19.68; H106 4.77 0.67 19.74; F107 3.42 1.77 19.40; H108 2.99 1.71 18.58", "the path's end": "O73 2.73 1.31 13.79; O77 3.24 -1.25 14.04; O81 5.11 1.65 14.70; Zr87 1.63 2.84 14.97; Zr89 3.84 0.25 15.51; F94 5.44 -1.10 15.72; O97 2.23 1.36 16.31; F102 2.73 -1.25 16.51; F105 4.59 0.74 17.30; H106 3.72 1.30 18.43; F107 2.91 1.66 18.81; H108 2.30 1.54 17.28"}, "run_times": ["search for the step's paths with the learned potential PET-MAD and D3(BJ) (108 atoms): 4,122 s on 16 vCPUs (AMD EPYC).", "starts for a second search with the learned potential PET-MAD and D3(BJ) (108 atoms): 399 s on 8 vCPUs (AMD EPYC).", "searches for saddles and their ends with a learned potential, and not DFT (108 atoms): 60 s on one shared H100.", "single points on a second search's paths with the learned potential PET-MAD and D3(BJ) (108 atoms): 80 s on 4 vCPUs (AMD EPYC).", "r²SCAN+rVV10 relaxation in VASP, with the learned potential PET-MAD choosing the steps, 7 runs (104 to 108 atoms): 278 to 723 s each on 32 vCPUs (AMD EPYC, Intel Xeon).", "r²SCAN+rVV10 single point in VASP, after a rough start in RPBE, 9 runs (104 to 108 atoms): 215 to 325 s each on 32 vCPUs (AMD EPYC, Intel Xeon).", "r²SCAN+rVV10 relaxation of a molecule in VASP, with the learned potential PET-MAD choosing the steps, 2 runs (2 atoms): 77 to 112 s each on 8 vCPUs (AMD EPYC).", "r²SCAN+rVV10 single point of a molecule in VASP, after a rough start in RPBE, 2 runs (2 atoms): 94 to 98 s each on 8 vCPUs (AMD EPYC).", "r²SCAN+rVV10 search for saddles and their ends in VASP, with the learned potential PET-MAD choosing the steps (108 atoms): 1,959 s on 32 vCPUs (Intel Xeon).", "search for the lowest product with the learned potential PET-MAD and D3(BJ), 2 runs (106 to 108 atoms): 313 to 362 s each on 16 vCPUs (AMD EPYC).", "first guesses at the step's saddles with the learned potential PET-MAD and D3(BJ) (106 atoms): 475 s on 16 vCPUs (AMD EPYC).", "relaxations with a learned potential, and not DFT (106 atoms): 46 s on one shared H100.", "checks of the proposed structures with the learned potential PET-MAD and D3(BJ) (106 atoms): 24 s on 8 vCPUs (AMD EPYC).", "rev-vdW-DF2 single point of a molecule in VASP, after a rough start in RPBE, 2 runs (2 atoms): 34 to 36 s each on 8 vCPUs (AMD EPYC).", "RPBE single point of a molecule in VASP, after a rough start in RPBE, 2 runs (2 atoms): 20 s each on 8 vCPUs (AMD EPYC).", "HSE06-D3(BJ) single point of a molecule in VASP, after a rough start in RPBE, 2 runs (2 atoms): 29 to 30 s each on 8 vCPUs (AMD EPYC).", "rev-vdW-DF2 single point in VASP, after a rough start in RPBE, 4 runs (104 to 108 atoms): 207 to 241 s each on 16 vCPUs (AMD EPYC, Intel Xeon).", "RPBE single point in VASP, after a rough start in RPBE, 4 runs (104 to 108 atoms): 173 to 272 s each on 16 vCPUs (AMD EPYC, Intel Xeon).", "HSE06-D3(BJ) single point in VASP, after a rough start in RPBE, 4 runs (104 to 108 atoms): 647 to 886 s each on 32 vCPUs (AMD EPYC, Intel Xeon).", "r²SCAN+rVV10 force constants by finite differences in VASP, 4 runs (104 to 108 atoms): 4,323 to 7,490 s each on 32 vCPUs (AMD EPYC, Intel Xeon).", "r²SCAN+rVV10 force constants by finite differences in VASP, 2 runs (2 atoms): 263 to 264 s each on 8 vCPUs (AMD EPYC)."]}